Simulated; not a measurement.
{"formula": "Ca3Y3Pt4", "space_group": "Amm2", "property": "Bader charges", "method": {"name": "r²SCAN, with Bader's analysis of the density", "program": "our DFT code", "known_error": "In our tests on over 100 crystals, our DFT code's and VASP's mean charges of an element differed by 0.01 e in the median, and by about 0.3 e at most, in perchlorates, where our DFT code's match a calculation with all the electrons."}, "notes": ["Sites are numbered by element in the order of the structure's list, and are given only where an element's atoms differ by 0.05 e or more.", "A Bader charge is not an oxidation state: in a salt it's usually smaller, and in an alloy it also counts how the atoms share the space.", "Our own script averages the atoms' charges, and gives any maximum of the density on a bond between two like atoms of a non-metal or metalloid to those atoms.", "Electrons between the atoms, as in an electride, count as an atom's unless the density has a maximum there.", "The values leave out spin–orbit coupling."], "structure": {"cell": {"a": 3.938, "b": 10.919, "c": 11.162}, "sites": [["Ca", "2a", 0, 0, 0], ["Ca", "4e", 0.5, 0.2459, 0.0925], ["Y", "2a", 0, 0, 0.6874], ["Y", "4d", 0, 0.1574, 0.3446], ["Pt", "2b", 0.5, 0, 0.2181], ["Pt", "2b", 0.5, 0, 0.4849], ["Pt", "4e", 0.5, 0.1402, 0.8353]], "relaxed_in": "r²SCAN", "starting_structure": "a calculated one from the Alexandria database"}, "values": {"mean_charges_e": {"Ca": 1.21, "Y": 1.6, "Pt": -2.11}, "charges_of_unlike_sites_e": {"Ca1": 1.34, "Ca2": 1.15, "Y1": 1.66, "Y2": 1.57, "Pt1": -2.06, "Pt2": -2.15, "Pt3": -2.11}, "mean_basin_volumes_Å3": {"Ca": 15.7, "Y": 17.6, "Pt": 35.0}}, "ground_state": {"method": "r²SCAN", "program": "our DFT code", "energy_above_hull_meV_per_atom": 54, "magnetic_order": "none"}, "run_times": {"this_property": ["Our DFT code, r²SCAN single point with Bader charges (10 atoms, 400 k-points): 61 s on 4 vCPUs (AMD EPYC)."]}}